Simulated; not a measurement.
{"formula": "NaTlSr2I6", "space_group": "R3", "property": "Bader charges", "method": {"name": "r²SCAN+rVV10, with Bader's analysis of the density", "program": "our DFT code", "known_error": "In our tests on over 100 crystals, our DFT code's and VASP's mean charges of an element differed by 0.01 e in the median, and by about 0.3 e at most, in perchlorates, where our DFT code's match a calculation with all the electrons."}, "notes": ["A Bader charge is not an oxidation state: in a salt it's usually smaller, and in an alloy it also counts how the atoms share the space.", "Our own script averages the atoms' charges, and gives any maximum of the density on a bond between two like atoms of a non-metal or metalloid to those atoms.", "The values leave out spin–orbit coupling.", "The remaining notes are on the crystal's structure and ground state.", "Without spin–orbit coupling, the gap in r²SCAN+rVV10 of a halide of Tl or Pb is typically about 10% too narrow.", "With spin–orbit coupling a gap in r²SCAN+rVV10 is usually too narrow, so it needn't be nearer the real one than the gap without."], "structure": {"cell": {"a": 8.277, "c": 22.287}, "sites": [["Na", "3a", 0, 0, 0], ["Tl", "3a", 0, 0, 0.4921], ["Sr", "3a", 0, 0, 0.1919], ["Sr", "3a", 0, 0, 0.6848], ["I", "9b", 0.0099, 0.3474, 0.2639], ["I", "9b", 0.0479, 0.6935, 0.7613]], "relaxed_in": "r²SCAN+rVV10", "starting_structure": "a calculated one from the Alexandria database"}, "values": {"mean_charges_e": {"Na": 0.87, "Tl": 0.59, "Sr": 1.56, "I": -0.76}, "mean_basin_volumes_Å3": {"Na": 10.5, "Tl": 33.6, "Sr": 20.7, "I": 57.4}}, "ground_state": {"method": "r²SCAN+rVV10", "program": "our DFT code", "energy_above_hull_meV_per_atom": 48, "magnetic_order": "none"}, "notes_on_the_results": {"notes": ["The basins leave out 2% of the cell, where the density is under 0.001 electrons per bohr³."]}, "run_times": {"this_property": ["Our DFT code, r²SCAN+rVV10 single point with Bader charges (10 atoms, 98 k-points): 83 s on 4 vCPUs (Intel Xeon)."]}}